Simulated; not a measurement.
{"formula": "MgNiMnF6", "space_group": "P-31c", "property": "refractive index and optical absorption", "method": {"name": "r²SCAN+U by independent particles, moved to HSE06's gap, without excitons, local fields, phonons or spin–orbit coupling", "program": "dft", "known_error": "We have no test on magnets, and in our tests on 54 other crystals with direct gaps over 1.2 eV, it missed the refractive index measured below the gap by 3% on average."}, "notes": ["In a magnet one shift for all transitions is crude, and those within an ion's own shell, which colour many such crystals, are missing.", "The onsets share the error of HSE06's gap. In our tests on 44 magnetic insulators of 3d metals, HSE06 missed the measured gap, mostly an edge of absorption, by 0.7 eV on average, and was usually too wide.", "Coordinates of k are in the reciprocal axes of the conventional cell.", "The remaining notes are on the crystal's structure and ground state.", "In our tests on five chlorides and bromides, the gap in r²SCAN with a U was up to 1.5 eV too narrow. We have tested no fluoride, whose gap may be several eV too narrow.", "r²SCAN+U can choose the wrong magnetic order, or give one to a crystal that really has none."], "values": {"refractive_index_at_long_wavelengths": 1.48, "electronic_permittivity": 2.19, "refractive_index_at_589_nm": 1.49, "refractive_index_at_589_nm_by_polarisation": {"across c": 1.5, "along c": 1.48}, "birefringence_at_long_wavelengths": 0.016, "birefringence_at_589_nm": 0.016, "abbe_number": 72, "onset_of_direct_absorption_at_1_per_μm_eV": 5.47, "onset_above_band_gap_eV": 0.03, "onset_of_direct_absorption_at_10_per_μm_eV": 5.54, "direct_absorption_at_589_nm_per_μm": 0, "efficiency_of_an_ideal_solar_cell_0.5_μm_thick_by_direct_absorption_percent": 0.0}, "structure": {"cell": {"a": 5.13, "c": 9.163}, "sites": [["Mg", "2c", "1/3", "2/3", 0.25], ["Ni", "2d", "2/3", "1/3", 0.25], ["Mn", "2b", 0, 0, 0], ["F", "12i", 0.0037, 0.3458, 0.1333]], "relaxed_in": "r²SCAN+U (U = 2.4 eV on Ni and 1.7 eV on Mn)", "starting_structure": "a calculated one from the Alexandria database"}, "ground_state": {"method": "r²SCAN+U", "program": "dft", "energy_above_hull_meV_per_atom": 15, "magnetic_order": "ferrimagnetic"}, "notes_on_the_results": {"notes": ["Every transition is moved up by 1.31 eV, which makes the least direct gap 5.45 eV, as in HSE06. That is also its band gap, to within 0.02 eV.", "The transition across r²SCAN+U's least direct gap, at a point near k = (0.49, −0.25, 0.34), is forbidden or nearly so: its Kane energy 2|p|²/m is under 0.01 eV. No transition at that point up to 3.0 eV higher has a mean Kane energy of 1 eV. But absorption is strong just above that gap, so the transition across the least direct gap doesn't describe the edge.", "The polarisations' onsets lie close together: their spread, from where one reaches 1 per μm to where all do, is 0.01 eV.", "Up to 12 eV, the mean ε₂, smoothed by 0.1 eV, has peaks of 0.74 at 5.6 eV, 0.28 at 6.8 eV, 0.92 at 8.9 eV and 1.6 at 9.6 eV."]}, "run_times": {"this_property": ["HSE06 single point with band energies (18 atoms, 32 k-points, bands at 3 k-points, spin-polarised): 44 s on 16 vCPUs (AMD EPYC).", "r²SCAN+U single point with independent-particle optics (18 atoms, 256 k-points, 157 bands, k·p interpolation between the k-points, spin-polarised): 46 s on 16 vCPUs (AMD EPYC).", "r²SCAN+U single point with independent-particle optics (18 atoms, 256 k-points, 1 k-point for the optics, 50 empty bands, spin-polarised): 29 s on 16 vCPUs (AMD EPYC).", "Together these used 32 vCPU-minutes."]}}